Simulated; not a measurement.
{"formula": "TlCuUSe4", "space_group": "P2_1/m", "property": "altermagnetism and spin splitting", "method": {"name": "r²SCAN+rVV10", "program": "dft", "known_error": "Its classing of a given order agreed with a second analysis for all 137 antiferromagnets in our tests, so it is as sure as the calculated order and structure."}, "notes": ["The values leave out spin–orbit coupling.", "The remaining notes are on the crystal's structure and ground state.", "A partly filled 5f shell has several states in r²SCAN, and a calculation can end in one that is up to 0.1 eV per atom above the lowest, with another gap and another ranking of the magnetic orders.", "The moments on uranium are the spins alone, without the orbital moment, which opposes the spin and is usually as large or larger. The real moments on uranium, and their order, may be quite different, or they may vanish.", "r²SCAN puts the filled 5f levels of uranium too high and the empty ones too low, which can close a gap.", "r²SCAN+rVV10 can give a metal moments that are too large, or that the real one lacks, and can choose the wrong order."], "caution": "The crystal's structure or ground state is in some doubt; see the notes after the results.", "structure": {"cell": {"a": 7.024, "b": 5.671, "c": 9.138, "beta": 108.45}, "sites": [["Tl", "2e", 0.2489, 0.25, 0.4459], ["Cu", "2e", 0.7523, 0.25, 0.8185], ["U", "2e", 0.2259, 0.25, 0.9398], ["Se", "2e", 0.9291, 0.25, 0.0887], ["Se", "2e", 0.9485, 0.25, 0.6519], ["Se", "4f", 0.4766, 0.5112, 0.7893]], "relaxed_in": "r²SCAN+rVV10", "starting_structure": "a calculated one from the Alexandria database"}, "values": {"is_altermagnet": false, "largest_spin_moment_within_a_sphere_μB": 1.7}, "ground_state": {"method": "r²SCAN+rVV10", "program": "dft", "energy_above_hull_meV_per_atom": 30, "magnetic_order": "antiferromagnetic", "kind_of_order_is_decided_in_this_method": false}, "notes_on_the_results": {"notes": ["In the calculated order, spins are parallel out to 7.02 Å, and opposed in all of the U–U pairs at 8.16 Å and in none at 9.03 Å. The real crystal's pattern can be another.", "It isn't an altermagnet, since a translation takes one spin's atoms to the other's, which makes the two spins' bands the same at every k-point. None of the orders that were searched is one.", "The remaining notes are on the crystal's structure and ground state.", "The magnetic order is undecided, since the lowest states are too close to rank with confidence."]}}